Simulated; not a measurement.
{"formula": "Nb2PdPt9", "space_group": "P4/mmm", "property": "electric field gradients and quadrupole couplings", "method": {"name": "r²SCAN", "program": "our DFT code", "known_error": "These runs use's own PAW data, which differ from the ground state's."}, "notes": ["The gradients are for atoms at rest. Vzz is the tensor's principal value of largest size. A coupling is the size of eQVzz/h, for the isotope's tabulated quadrupole moment Q (Stone, IAEA, INDC(NDS)-0833, 2021). A site's number counts its element's sites in the structure's order.", "Spin–orbit coupling is left out, which can move the gradients at and beside Pt. In our tests it moved some heavy elements' by next to nothing, and Bi's in Bi₂Se₃ by over half."], "caution": "Some of these results are doubtful; see the notes after them.", "values": {"sites": {"Nb": {"Vzz_1e21_V_per_m2": -0.39, "asymmetry": 0.0, "isotope": "93Nb", "quadrupole_coupling_size_MHz": 3.03, "highest_NQR_line_MHz": 0.506}, "Pd": {"Vzz_1e21_V_per_m2": -2.23, "asymmetry": 0.0, "isotope": "105Pd", "quadrupole_coupling_size_MHz": 35.6, "highest_NQR_line_MHz": 10.7}, "Pt1": {"Vzz_1e21_V_per_m2": -1.3, "asymmetry": 0.0, "Vzz_axis": "along c"}, "Pt2": {"Vzz_1e21_V_per_m2": -5.82, "asymmetry": 0.0, "Vzz_axis": "at right angles to c"}, "Pt3": {"Vzz_1e21_V_per_m2": -6.55, "asymmetry": 0.0, "Vzz_axis": "along c"}, "Pt4": {"Vzz_1e21_V_per_m2": -3.94, "asymmetry": 0.74, "Vzz_axis": "at right angles to c"}}}, "structure": {"cell": {"a": 3.964, "c": 11.848}, "sites": [["Nb", "2g", 0, 0, 0.3244], ["Pd", "1a", 0, 0, 0], ["Pt", "1c", 0.5, 0.5, 0], ["Pt", "2e", 0, 0.5, 0.5], ["Pt", "2h", 0.5, 0.5, 0.3366], ["Pt", "4i", 0, 0.5, 0.1717]], "relaxed_in": "r²SCAN", "starting_structure": "a calculated one from the Alexandria database"}, "ground_state": {"method": "r²SCAN", "program": "our DFT code", "energy_above_hull_meV_per_atom": 6, "magnetic_order": "none"}, "notes_on_the_results": {"notes": ["By Löwdin's projections in our DFT code, Pt2's d orbitals hold 8.95 electrons, and dxy + dx²−y² − (dxz + dyz)/2 − dz² is 0.00, with z along the axis of Vzz; Pt3's d orbitals hold 8.92 electrons, and dxy + dx²−y² − (dxz + dyz)/2 − dz² is −0.03, with z along the axis of Vzz; Pt4's d orbitals hold 8.91 electrons, and dxy + dx²−y² − (dxz + dyz)/2 − dz² is −0.02, with z along the axis of Vzz. These counts move charge from anions to cations, so they compare only between sites with like neighbours, and to about 0.03 electron. A positive imbalance makes Vzz more positive, but uneven p orbitals, which aren't counted, often outweigh it.", "The gradient at Pd, Pt1, Pt2, Pt3 and Pt4 is what is left of large parts that cancel. In our repeats of gradients over 0.3 × 10²¹ V/m² that passed our other checks, our DFT code's and VASP's sizes differed by over a quarter at 3 of 36 sites of Pd.", "At Nb and Pd, a coarser mesh of k-points may change the gradient by up to a quarter, or by 0.04 × 10²¹ V/m² where it is small.", "We haven't compared a gradient at Pt1, Pt2, Pt3 and Pt4 with measurement, so the known error doesn't cover it."]}, "run_times": {"this_property": ["Our DFT code, r²SCAN single point with electric field gradients (12 atoms, 1,014 k-points): 1.7 min on 4 vCPUs (Intel Xeon).", "Our DFT code, r²SCAN single point with electric field gradients on a coarser k-mesh as a check (12 atoms, 486 k-points): 30 s on 4 vCPUs (Intel Xeon).", "Our DFT code, r²SCAN single point (12 atoms, 486 k-points): 35 s on 4 vCPUs (AMD EPYC).", "Together these used 11 vCPU-minutes."]}}